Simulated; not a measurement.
{"formula": "SrCa4Rh", "space_group": "Immm", "property": "orbital make-up of the electronic states", "method": {"name": "r²SCAN, with Löwdin's projections of the states", "program": "our DFT code", "known_error": "In our tests on 61 crystals, our DFT code and VASP agreed within 0.05 eV on a centre and 1 point on a share nine times in ten, but another choice of orbitals often changes a share by 10 to 60% of itself, and typically moves a centre by 0.1 eV, or by 0.3 for an early metal's d and 0.7 for a metal's p."}, "notes": ["Our DFT code projects the states on free atoms' orbitals, made orthogonal by Löwdin's method, and our own script averages over energy, so counts and shares are approximate.", "A shell's centre is the mean energy of the middle 80% of its filled states, over all its element's atoms, and its marks are the means around their 10% and 90% points. Its count includes its share of the bonds, so a formally empty shell has one too.", "Energies are from the Fermi level, and states are counted down to −12 eV. A shell may have gaps between its marks, so its centre is a mean and needn't be a level. Weight in a distant band can pull a mark far out, and the centre too.", "Densities of states are of both spins, and are converged to about 5%, except beside narrow peaks and in dips. Those at the Fermi level are averaged over about 0.1 eV, so beside a steep edge they take in its tail.", "The rest of the states lies in shells that aren't named, such as most elements' outer s, or in no orbital, as between the atoms. Most metals' empty p shells aren't projected on, so their neighbours' counts and shares take in part of that weight.", "The empty d shells of Sr and Ca are projected on for the shares, and not for the counts.", "The d shells of Sr and Ca are wide enough to take in part of the neighbours' states, so their weight at the Fermi level can be too high."], "structure": {"cell": {"a": 6.415, "b": 7.959, "c": 17.934}, "sites": [["Sr", "4i", 0, 0, 0.2054], ["Ca", "4g", 0, 0.2218, 0], ["Ca", "4j", 0.5, 0, 0.3521], ["Ca", "8l", 0, 0.2395, 0.4014], ["Rh", "4f", 0.2724, 0.5, 0]], "relaxed_in": "r²SCAN", "starting_structure": "a calculated one from the Alexandria database"}, "values": {"filled_shells": {"Rh 4d": {"electrons_per_atom": 9.0, "centre_eV": -1.98, "lower_mark_eV": -2.5, "upper_mark_eV": -1.1}}, "states_at_the_fermi_level_per_eV_per_atom": 0.77, "mean_states_per_eV_per_atom_in_ranges_from_the_fermi_level": {"−1.5 to 0 eV": 0.79, "−0.3 to 0 eV": 0.71, "0 to 0.3 eV": 0.9, "0 to 1.5 eV": 1.19}, "shares_at_the_fermi_level_percent": {"Ca 3d": 41, "Sr 4d": 24, "Rh 4d": 6, "the rest": 30}, "states_at_the_fermi_level_per_eV_per_atom_of_its_element": {"Sr 4d": 1.09, "Ca 3d": 0.47, "Rh 4d": 0.26}}, "ground_state": {"method": "r²SCAN", "program": "our DFT code", "energy_above_hull_meV_per_atom": 39, "magnetic_order": "none"}, "notes_on_the_results": {"notes": ["Within 1.5 eV of the Fermi level the density of states, per eV and atom and averaged over about 0.1 eV, is highest (1.49) at +1.35 eV. Within 1.5 eV of the Fermi level it is lowest (0.67) at −0.85 eV."]}, "run_times": {"this_property": ["Our DFT code, r²SCAN single point with density of states, 2 runs (12 atoms, 6×6×6 k-mesh, 11×11×11 k-mesh for the density of states): 52 to 58 s each on 16 vCPUs (AMD EPYC).", "Of these, the runs added for the analysis of the shells (methods run: r²SCAN) used 14 vCPU-minutes.", "Of these, the runs added for the analysis of the Fermi level (methods run: r²SCAN) used 15 vCPU-minutes.", "A calculation may also rest on runs that weren't added for it."]}}